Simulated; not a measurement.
{"material": "amorphous Co₈₀P₂₀", "nominal_atomic_percent": {"Co": 80, "P": 20}, "how_its_cells_were_made": "The learned potential PET-OMat-S 1.0 cooled 4 melts of about 100 atoms (starting temperature 1500 to 1600 K) at 17 to 18 K/ps, with its pressure corrected to DFT's, to 45% of their starting temperature, and then to 300 K in a few ps. VASP, in r²SCAN at one k-point, with collinear spin from a ferromagnetic start, then relaxed each glass's atoms and volume at 0 K. So fast a quench leaves more disorder than a real glass has, and the composition may really crystallise or unmix.", "cell": "Number 3 of 4. One cell's values scatter about the glass's.", "atoms_in_the_cell": {"Co": 80, "P": 20}, "structure": {"method": "A learned potential's quench, relaxed in r²SCAN by VASP.", "cubic_cell_side_angstrom": 10.29, "positions_angstrom": {"Co": [[1.25, 6.16, 0.14], [3.8, 9.1, 2.88], [1.54, 10.05, 5.56], [7.26, 7.55, 8.6], [1.92, 3.88, 0.75], [8.98, 1.05, 8.41], [6.52, 1.12, 5.69], [2.26, 3.2, 2.94], [9.78, 6.47, 4.32], [2.0, 3.38, 5.5], [6.42, 6.09, 1.47], [1.09, 5.79, 2.43], [4.15, 10.26, 5.18], [3.27, 8.31, 6.99], [8.99, 2.23, 2.38], [3.01, 5.09, 9.16], [8.01, 5.58, 10.04], [5.33, 0.1, 1.34], [8.16, 9.36, 7.11], [8.31, 2.78, 4.81], [5.08, 1.6, 9.7], [5.29, 6.12, 9.7], [9.29, 7.27, 6.67], [6.27, 3.91, 10.02], [4.89, 9.42, 8.84], [8.99, 6.11, 1.94], [1.43, 6.62, 7.93], [1.26, 7.39, 5.7], [5.08, 7.75, 4.83], [5.13, 3.54, 1.99], [8.13, 7.92, 0.68], [6.84, 2.45, 8.2], [0.91, 2.08, 7.58], [0.41, 1.62, 4.1], [10.16, 10.17, 2.63], [4.57, 3.06, 5.76], [9.77, 7.17, 9.22], [9.96, 4.12, 1.21], [8.82, 8.21, 2.99], [6.66, 1.89, 3.07], [7.66, 10.12, 2.13], [6.81, 5.0, 7.94], [7.24, 9.97, 9.85], [0.96, 1.73, 1.61], [4.37, 2.02, 3.67], [3.64, 5.57, 1.41], [3.94, 8.25, 0.5], [6.13, 8.24, 2.47], [8.88, 3.44, 7.38], [9.54, 0.81, 6.14], [7.21, 6.59, 3.92], [2.57, 0.13, 7.82], [3.15, 5.6, 6.38], [1.17, 8.41, 3.41], [9.22, 0.77, 0.56], [0.37, 9.18, 7.53], [5.5, 5.43, 5.75], [1.75, 8.48, 9.43], [0.34, 5.11, 6.33], [7.5, 3.96, 1.74], [3.09, 6.76, 3.64], [0.44, 4.42, 8.88], [2.01, 9.79, 1.39], [7.24, 9.11, 4.63], [2.76, 2.33, 9.13], [3.4, 1.75, 1.32], [3.84, 4.45, 4.06], [4.61, 1.25, 7.36], [6.3, 4.07, 4.02], [5.21, 6.92, 7.43], [0.97, 0.38, 9.6], [8.1, 5.27, 5.8], [0.12, 3.99, 3.81], [8.55, 3.17, 9.82], [5.73, 9.16, 6.61], [4.69, 3.78, 8.05], [9.71, 9.0, 5.05], [2.39, 0.73, 3.38], [7.04, 1.82, 0.74], [0.17, 8.21, 1.12]], "P": [[5.13, 6.02, 3.28], [7.05, 7.31, 6.12], [2.95, 8.51, 4.84], [6.56, 0.37, 7.96], [3.46, 7.19, 8.88], [9.03, 5.52, 7.98], [3.32, 0.14, 10.0], [6.04, 8.21, 0.2], [9.34, 9.27, 9.42], [2.2, 3.94, 7.57], [6.72, 3.41, 6.23], [4.1, 3.63, 0.08], [2.33, 7.51, 1.69], [8.49, 0.64, 4.15], [8.4, 4.7, 3.6], [0.35, 2.44, 9.83], [2.85, 1.5, 6.01], [5.62, 10.22, 3.59], [1.71, 5.37, 4.52], [10.21, 2.94, 5.82]]}}, "density": {"method": "The volume that VASP's r²SCAN gave after the learned potential's quench.", "known_error": "Against 31 measured amorphous metals it was 3% high on average, and its root-mean-square error in a change was 9%.", "g_per_cm3": 8.13}}